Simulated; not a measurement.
{"formula": "AgBi2F8", "space_group": "C2/m", "property": "altermagnetism and spin splitting", "method": {"name": "r²SCAN", "program": "dft", "known_error": "Its classing of a given order agreed with a second analysis for all 137 antiferromagnets in our tests, so it is as sure as the calculated order and structure."}, "notes": ["In the calculated order, spins are opposed in all of the Ag–Ag pairs at 4.46 Å and in none at 6.21 Å. The real crystal's pattern can be another.", "The values leave out spin–orbit coupling.", "The remaining notes are on the crystal's structure and ground state.", "r²SCAN can choose the wrong magnetic order, or give one to a crystal that really has none."], "caution": "The crystal's structure or ground state is in some doubt; see the notes after the results.", "structure": {"cell": {"a": 7.076, "b": 10.214, "c": 4.457, "beta": 108.05}, "sites": [["Ag", "2a", 0, 0, 0], ["Bi", "4h", 0, 0.308, 0.5], ["F", "4g", 0, 0.2183, 0], ["F", "4i", 0.3151, 0, 0.1731], ["F", "8j", 0.1977, 0.1392, 0.6066]], "relaxed_in": "r²SCAN", "starting_structure": "a calculated one from the Alexandria database"}, "values": {"is_altermagnet": false, "largest_spin_moment_within_a_sphere_μB": 0.56}, "ground_state": {"method": "r²SCAN", "program": "dft", "energy_above_hull_meV_per_atom": 80, "magnetic_order": "antiferromagnetic"}, "notes_on_the_results": {"notes": ["It isn't an altermagnet, since a translation takes one spin's atoms to the other's, which makes the two spins' bands the same at every k-point. None of the orders that were searched is one.", "The remaining notes are on the crystal's structure and ground state.", "Without a U, the gap in r²SCAN of a compound with moments on an open d shell can be several times too narrow."]}}